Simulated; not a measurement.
{"formula": "BiMgCo3O8", "space_group": "R-3m", "property": "effective masses", "method": {"name": "r²SCAN+U without spin–orbit coupling or phonons, as the bare bands' conductivity masses, averaged over each edge's carriers at 300 K", "program": "The DFT code and BoltzTraP2 26.3.1"}, "notes": ["A carrier's mass is the harmonic mean over directions.", "The distance to the next band is the least at one k-point, among the states within 0.1 eV of the edge.", "Spin–orbit coupling on its heavy atoms can change the masses markedly.", "Coordinates of k are in the reciprocal axes of the conventional cell.", "The remaining notes are on the crystal's structure and ground state.", "In a compound of low-spin Fe, Co or Ni without moments, the gap in r²SCAN+U can be too wide as well as too narrow."], "caution": "Some of these results are doubtful; see the notes after them.", "structure": {"cell": {"a": 5.706, "c": 15.498}, "sites": [["Bi", "3a", 0, 0, 0], ["Mg", "3b", 0, 0, 0.5], ["Co", "9d", 0.5, 0, 0.5], ["O", "6c", 0, 0, 0.229], ["O", "18h", 0.1552, 0.8448, 0.0993]], "relaxed_in": "r²SCAN+U (U = 2.3 eV on Co)", "starting_structure": "a calculated one from the Materials Project"}, "values": {"electron_mass_mₑ": 1.1, "electron_masses_by_direction_mₑ": {"in the ab plane": 0.94, "along c": 1.5}, "electron_density_of_states_mass_mₑ": 1.0, "effective_density_of_conduction_states_at_300_K_per_cm3": 2.7e+19, "conduction_bottom_at": "Γ", "distance_to_the_next_conduction_band_eV": 2.56, "hole_mass_mₑ": 4.2, "hole_masses_by_direction_mₑ": {"in the ab plane": 3.1, "along c": 17}, "hole_density_of_states_mass_mₑ": 14, "effective_density_of_valence_states_at_300_K_per_cm3": 1.3e+21, "valence_top_at": "near k = (0, 0.56, 0.47)", "distance_to_the_next_valence_band_eV": 0.08}, "ground_state": {"method": "r²SCAN+U", "program": "dft", "energy_above_hull_meV_per_atom": 86, "magnetic_order": "none"}, "notes_on_the_results": {"notes": ["The gap of these bands, 0.29 eV, is well under HSE06's with spin–orbit coupling, 1.07, but HSE06 can overstate the gaps of such compounds, so either may be the nearer.", "The remaining notes are on the crystal's structure and ground state.", "Learned potentials relaxed some other structures of this formula and put them higher, and DFT didn't calculate them, so one may still be lower."], "on_the_method": {"known_error": "We have no test on bands as narrow as its holes', whose masses depend strongly on the functional and the U, and whose real carriers often hop as small polarons."}}, "run_times": {"this_property": ["r²SCAN+U single point with band energies, 2 runs (13 atoms, 320 k-points): 12 s (bands at 1 k-point) and 16 s (bands at 49 k-points) on 4 vCPUs (AMD EPYC).", "r²SCAN+U single point with band energies, 4 runs (13 atoms, 320 k-points): from 7 s (bands at 91 k-points) to 17 s (bands at 320 k-points) on 16 vCPUs (AMD EPYC), summing to 53 s.", "BoltzTraP2, band interpolation and Boltzmann transport (13 atoms, 4 bands, 382 irreducible k-points): 10 s on 4 vCPUs (Intel Xeon).", "Together these used 17 vCPU-minutes."]}}